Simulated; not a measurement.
{"formula": "Na2Ca3PaSe6", "space_group": "C2/m", "property": "effective masses", "method": {"name": "r²SCAN+rVV10 without spin–orbit coupling or phonons, as the bare bands' conductivity masses, averaged over each edge's carriers at 300 K", "program": "The DFT code and BoltzTraP2 26.3.1"}, "notes": ["A carrier's mass is the harmonic mean over directions.", "The distance to the next band is the least at one k-point, among the states within 0.1 eV of the edge.", "A density-of-states mass is that of one band with both spins which would hold as many carriers.", "The moments are held in their order, which a real crystal may have lost at 300 K. Another order, even of nearly the same energy, can halve or double a heavy mass.", "Values are capped at 50 mₑ. A heavier mass is only rough, and the interpolation's noise can make it far too light.", "In reality an actinide's 5f bands are much changed by spin–orbit coupling and by correlation, which are left out, so the figures for any edge that is made of them are only a rough guide.", "Coordinates of k are in the reciprocal axes of the conventional cell.", "The remaining notes are on the crystal's structure and ground state.", "Few compounds of Pa have been made, so a missing competing phase is likelier than usual.", "A partly filled 5f shell has several states in r²SCAN, and a calculation can end in one that is up to 0.1 eV per atom above the lowest, with another gap and another ranking of the magnetic orders.", "r²SCAN puts the filled 5f levels of protactinium too high and the empty ones too low, so the real gap may be much wider than r²SCAN's.", "With spin–orbit coupling a gap in r²SCAN+rVV10 is usually too narrow, so it needn't be nearer the real one than the gap without.", "r²SCAN+rVV10 can choose the wrong magnetic order, or give one to a crystal that really has none."], "caution": "Some of these results are doubtful; see the notes after them.", "structure": {"cell": {"a": 7.25, "b": 12.538, "c": 7.21, "beta": 109.57}, "sites": [["Na", "4g", 0, 0.1659, 0], ["Ca", "2c", 0, 0, 0.5], ["Ca", "4h", 0, 0.3305, 0.5], ["Pa", "2b", 0, 0.5, 0], ["Se", "4i", 0.2626, 0, 0.2476], ["Se", "8j", 0.2442, 0.3391, 0.2507]], "relaxed_in": "r²SCAN+rVV10", "starting_structure": "a calculated one from the Alexandria database"}, "values": {"electron_mass_mₑ": 4.4, "electron_masses_by_direction_mₑ": {"along b": 3.2, "at 7° from [101]": 4.3, "at 7° from [10−1]": 7.7}, "electron_density_of_states_mass_mₑ": 3.6, "effective_density_of_conduction_states_at_300_K_per_cm3": 1.7e+20, "conduction_bottom_at": "zone-boundary point k = (0, 1, 0)", "distance_to_the_next_conduction_band_of_its_spin_eV": 0.03, "distance_to_the_conduction_bottom_of_the_other_spin_eV": 0.16, "hole_mass_mₑ": "over 50", "hole_masses_by_direction_mₑ": {"at 11° from a": "over 50", "along b": "over 50", "at 11° from the normal to the ab plane": "over 50"}, "hole_density_of_states_mass_mₑ": 17, "effective_density_of_valence_states_at_300_K_per_cm3": 1.7e+21, "valence_top_at": "Γ", "distance_to_the_next_valence_band_of_its_spin_eV": 1.7, "distance_to_the_valence_top_of_the_other_spin_eV": 1.62}, "ground_state": {"method": "r²SCAN+rVV10", "program": "dft", "energy_above_hull_meV_per_atom": 7, "magnetic_order": "ferromagnetic", "kind_of_order_is_decided_in_this_method": false}, "notes_on_the_results": {"notes": ["Holes, whose edge lies at Γ: 150 mₑ at 11° from a, 160 along b and 430 at 11° from the normal to the ab plane, with a harmonic mean of 200. Their density-of-states mass, that of one band with both spins which would hold as many carriers as all their valleys do, is 16.9 mₑ. At the edge's own wavevector, the next band of its spin lies 1.70 eV lower. Among the states within 0.1 eV of the edge, that vertical distance is no smaller. The other spin's edge lies about 1.62 eV lower.", "The gap of these bands, 0.95 eV, is well under HSE06's, 2.30, so their edges may be other states than the real ones, or have other shapes.", "The remaining notes are on the crystal's structure and ground state.", "The ground state's moments on protactinium are the spins alone, without the orbital moments that spin–orbit coupling brings. The real moments on protactinium, and their order, may be quite different, or they may vanish.", "The magnetic order is undecided, since the lowest states are too close to rank with confidence. The spins lie 7.2 Å or more apart and hardly couple, so they would be paramagnetic at all but the lowest temperatures.", "The gap depends on the order: in r²SCAN+rVV10 and on the same k-points, another state, with opposed spins and no net moment, has a gap that is 0.06 eV wider."], "on_the_method": {"known_error": "We have no test on magnets or on bands as narrow as its electrons' and holes', whose masses depend strongly on the functional, and whose real carriers often hop as small polarons."}}, "run_times": {"this_property": ["r²SCAN+rVV10 single point with band energies, 5 runs (12 atoms, 150 k-points, spin-polarised): from 30 s (bands at 296 k-points) to 79 s (bands at 320 k-points) on 16 vCPUs, summing to 4.4 min.", "BoltzTraP2, band interpolation and Boltzmann transport (12 atoms, 8 bands, 589 irreducible k-points): 6 s on 4 vCPUs (Intel Xeon).", "Together these used 71 vCPU-minutes."]}}